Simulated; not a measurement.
{"formula": "NiGa2O4", "space_group": "Imma", "property": "surface energy and band edges", "of": {"face": "(1 0 1)", "termination": "half a plane of Ga, with 4 O at 1.11 Å beneath it as cut"}, "method": {"name": "r²SCAN+U (U = 2.4 eV on Ni) on a slab", "program": "dft"}, "notes": ["The cut leaves half of one plane on each side, and a face that ends in a whole plane can have very different values.", "The cut breaks 29.6 Ga–O (1.98 to 2.01 Å) bonds per nm², for the two new faces together.", "In the slab, the orbitals that have a U started from the crystal's own filling. The free atoms were slightly shaken. The outer ions' other fillings weren't searched, and one may lie lower.", "The slab is bare and stoichiometric. A learned potential (PET-OMat) chose its cut and starting positions, from which r²SCAN+U relaxed it.", "The remaining notes are on the crystal's structure and ground state.", "In our tests on oxides of divalent Mn or Ni, the gap in r²SCAN with a U was mostly too narrow, by up to 1.8 eV.", "r²SCAN+U can choose the wrong magnetic order, or give one to a crystal that really has none.", "With a U, an order of the d orbitals can distort a crystal far more than it really does."], "caution": "Some of these results are doubtful; see the notes after them.", "structure": {"cell": {"a": 5.865, "b": 6.04, "c": 8.178}, "sites": [["Ni", "4e", 0, 0.25, 0.6334], ["Ga", "4a", 0, 0, 0], ["Ga", "4c", 0.25, 0.25, 0.25], ["O", "8h", 0, 0.0306, 0.2413], ["O", "8i", 0.2259, 0.25, 0.0069]], "relaxed_in": "r²SCAN+U (U = 2.4 eV on Ni)", "starting_structure": "a calculated one from the Materials Project", "slab": {"atoms": 84, "thickness_A": 14.3, "surface_cell": {"a": 6.04, "b": 10.06, "gamma": 90.0}}}, "values": {"surface_energy_J_per_m2": null, "ionisation_energy_eV": null, "electron_affinity_eV": null}, "ground_state": {"method": "r²SCAN+U", "program": "dft", "energy_above_hull_meV_per_atom": 97, "magnetic_order": "antiferromagnetic"}, "notes_on_the_results": {"notes": ["The slab, or the cell that it's set against, may not have kept the crystal's state of spins and orbitals. So its figures are unreliable, and none is given as a value.", "The remaining notes are on the crystal's structure and ground state.", "The crystal's relaxation began in space group I4_1/amd with 14 atoms in the primitive cell, and didn't keep that symmetry.", "The crystal lies 97 meV per atom above another structure of this formula, one from OQMD in space group P4_122."], "on_the_method": {"known_error": "None applies, since it gives no value."}}, "run_times": {"this_property": ["The learned potential PET-OMat, first guess at the structure, which DFT may not use (28 atoms): 14 s on 4 vCPUs (AMD EPYC).", "The learned potential PET-OMat, screening and relaxations of candidate slabs, 4 runs: from 2.3 min (at most 96 atoms, 1 face) to 15 min (at most 200 atoms, 6 faces) on 16 vCPUs (AMD EPYC), summing to 28 min.", "r²SCAN+U relaxation in a fixed cell, 7 runs (spin-polarised): from 73 s (28 atoms, 54 k-points, 6 steps) to 22 min (84 atoms, 6 k-points, cell with vacuum, 21 steps) on 16 vCPUs, summing to 70 min.", "r²SCAN+U single point, 6 runs (spin-polarised): from 10 s (28 atoms, 54 k-points) to 4.6 min (84 atoms, 15 k-points, cell with vacuum) on 16 vCPUs, summing to 12 min.", "r²SCAN+U single point, 2 runs (28 atoms, spin-polarised): 28 s (40 k-points) and 34 s (48 k-points) on 4 vCPUs (AMD EPYC).", "r²SCAN+U single point with band energies (28 atoms, 24 k-points, bands at 1 k-point, spin-polarised): 20 s on 4 vCPUs (AMD EPYC).", "HSE06 single point (28 atoms, 24 k-points, spin-polarised): 84 s on 16 vCPUs (Intel Xeon).", "Together these used 30 vCPU-hours.", "These runs were for 4 cuts of its faces together."]}}